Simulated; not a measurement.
{"material": "amorphous Ge₄₇Se₃₀Te₂₃", "nominal_atomic_percent": {"Ge": 47.0, "Se": 30.0, "Te": 23.0}, "how_its_cells_were_made": "A learned potential (a NEP) cooled 6 melts of about 100 atoms (starting temperature 1200 K) at 0.7 K/ps, under 0.3 GPa, and another, PET-MAD, annealed them. VASP, in r²SCAN+rVV10 without spin, then relaxed each glass's atoms and volume at 0 K. The melts were cooled under a load, which was chosen to bring six trial glasses near their measured densities. So fast a quench leaves more disorder than a real glass has, and the composition may really crystallise or unmix.", "cell": "Number 6 of 6. One cell's values scatter about the glass's.", "atoms_in_the_cell": {"Ge": 47, "Se": 30, "Te": 23}, "structure": {"method": "A learned potential's quench, last relaxed in r²SCAN+rVV10 by our DFT code.", "cubic_cell_side_angstrom": 14.246, "positions_angstrom": {"Ge": [[4.32, 2.52, 9.99], [3.06, 3.86, 14.03], [0.72, 3.0, 2.87], [13.51, 11.42, 2.8], [1.19, 7.53, 10.8], [9.39, 12.05, 2.92], [6.23, 3.86, 12.88], [0.95, 4.99, 10.61], [9.28, 4.77, 0.43], [9.23, 3.58, 11.16], [5.41, 0.47, 14.15], [1.46, 0.73, 8.12], [0.73, 12.28, 10.42], [10.87, 11.78, 11.91], [13.7, 3.99, 4.87], [5.17, 13.65, 7.25], [4.45, 7.19, 5.63], [1.95, 13.23, 4.81], [1.94, 8.31, 8.4], [2.01, 1.59, 11.83], [6.75, 12.47, 10.73], [11.14, 8.08, 6.38], [1.28, 6.75, 4.21], [11.37, 8.71, 9.77], [7.86, 13.74, 0.13], [4.05, 9.66, 11.74], [5.24, 1.42, 5.82], [12.44, 13.69, 7.9], [12.49, 5.91, 2.36], [12.9, 0.47, 0.34], [11.51, 5.58, 11.62], [12.29, 10.64, 4.88], [6.06, 5.82, 1.94], [10.72, 3.3, 7.63], [7.56, 10.03, 10.48], [11.69, 5.75, 7.97], [12.51, 12.27, 13.79], [5.69, 11.83, 3.0], [6.76, 0.98, 3.59], [7.86, 8.51, 8.35], [8.0, 1.5, 8.49], [1.9, 12.08, 14.1], [9.13, 6.59, 3.56], [6.7, 8.03, 5.3], [3.22, 4.28, 7.03], [11.3, 0.93, 4.56], [2.36, 4.96, 2.96]], "Se": [[11.53, 4.96, 4.34], [5.49, 3.09, 7.62], [13.87, 7.79, 2.85], [8.22, 4.41, 2.58], [2.53, 8.14, 12.7], [7.45, 12.96, 4.43], [11.88, 10.68, 1.21], [13.32, 9.35, 6.53], [13.52, 4.17, 1.21], [1.98, 3.41, 9.04], [0.48, 5.72, 6.24], [7.02, 2.23, 11.35], [7.0, 8.08, 2.91], [0.17, 11.1, 12.76], [2.95, 6.03, 0.95], [4.27, 4.88, 12.08], [6.22, 8.78, 12.1], [10.48, 9.22, 4.23], [10.36, 1.79, 9.58], [4.81, 14.14, 2.3], [10.02, 6.52, 9.69], [0.82, 3.67, 12.63], [9.77, 9.59, 11.68], [7.69, 5.74, 13.17], [6.88, 9.98, 6.53], [2.67, 8.56, 4.88], [5.86, 2.81, 0.71], [9.97, 9.75, 7.92], [12.96, 4.36, 9.92], [4.03, 11.68, 13.16]], "Te": [[4.06, 11.84, 5.75], [10.34, 2.72, 13.51], [13.26, 7.56, 12.27], [3.76, 14.05, 9.44], [1.79, 10.81, 2.13], [4.68, 4.87, 4.26], [10.69, 6.97, 0.78], [13.01, 2.15, 6.63], [10.89, 12.75, 5.81], [14.04, 0.59, 10.7], [8.13, 6.06, 6.12], [1.61, 0.45, 0.09], [0.57, 12.5, 7.21], [7.59, 12.96, 8.2], [13.54, 14.04, 2.92], [9.96, 0.19, 1.61], [8.96, 13.61, 11.84], [7.68, 11.25, 0.89], [2.6, 1.58, 5.42], [3.51, 10.29, 9.29], [4.17, 6.62, 8.21], [8.98, 2.1, 5.98], [12.38, 11.61, 9.73]]}}, "density": {"method": "The volume that VASP's r²SCAN+rVV10 gave after the learned potential's quench.", "known_error": "It was about 4% under the measured density in 32 chalcogenide glasses and films.", "g_per_cm3": 5.01}, "thermal_conductivity": {"method": "Calculated by the harmonic theory of Allen and Feldman, in r²SCAN+rVV10 without spin, by our plane-wave PAW DFT code. That relaxed the cell's atoms again at its volume, to 0.003 eV/Å, and found its force constants by perturbation theory, at 300 eV and Γ. They were interpolated to 4×4×4 wavevectors, with the long-ranged forces of the Born charges. A mode's diffusivity sums its couplings to the others by the heat flux, and we gave that sum's delta function a Gaussian's standard deviation of 0.37 meV, which is four spacings of the lower half of the modes. The modes have Bose–Einstein statistics, and the structure is frozen at every temperature. Anharmonicity, the long free paths of sound waves, any electrons' heat and a film's interfaces are left out.", "known_error": "It usually reads low, and it failed its check on changes. For about 35 chalcogenide glasses and films at room temperature, it gave a median of about 0.75 of the measured value, and 0.6 to 1.15 for eight in ten. Most bulk selenides read about 0.7, as did Ge₂Sb₂Te₅, the best-measured film, while one laboratory's films and two Te-rich glasses mostly read high. It followed the changes among bulk Ge–Ga–Se glasses, but among like tellurides it did worse than assuming none. Other temperatures are unchecked, and many such glasses soften or crystallise below 600 K.", "at_300_k_w_per_m_k": 0.166, "along_x_y_and_z_at_300_k_w_per_m_k": [0.179, 0.14, 0.179], "by_temperature_w_per_m_k": {"100 K": 0.151, "150 K": 0.16, "200 K": 0.163, "250 K": 0.165, "300 K": 0.166, "400 K": 0.167, "500 K": 0.167, "600 K": 0.168}}, "dielectric_response": {"method": "Perturbation theory in r²SCAN+rVV10 by our DFT code, on one shifted k-point, with the ions' part from the harmonic modes at Γ. One soft mode can dominate that part in a cell.", "known_error": "These weren't checked against measurements, and defect levels in a quenched cell's gap can inflate them. In 99 chalcogenide cells the electronic constant was a median 6% above that of a method in VASP, and the static one 9%. In this cell, the program warned that the k-points may be too few for this response.", "electronic_dielectric_constant": 13.6, "static_dielectric_constant": 25.0, "mean_born_charges_e": {"Ge": 2.09, "Se": -1.97, "Te": -1.7}}, "run_times": ["r²SCAN+rVV10 relaxation, perturbation theory with a field and Allen–Feldman sums in our DFT code (100 atoms): 983 s on 16 vCPUs (AMD EPYC)."]}